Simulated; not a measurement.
{"formula": "AgSbS", "space_group": "Pnma", "property": "phonon spectrum", "method": {"name": "harmonic phonons by finite displacements in r²SCAN+rVV10", "program": "The DFT code for the forces and phonopy 4.13 for the interpolation, with our own scripts for the force constants and sums", "known_error": "In our tests of r²SCAN on insulators without moments, the highest optical frequency at Γ, without any longitudinal shift, was typically 1.3% from the measured one (91 crystals) and the entropy at 298 K 1.2% (62), with nine in ten within about 6 and 4%, but one soft polar mode was 30% too low."}, "notes": ["The force constants are from frozen waves at 8 distinct wavevectors, on a superlattice that is at least 8 Å across. The softest waves were calculated again with more k-points.", "The band gap in r²SCAN+rVV10 is too small for Born charges, so the LO–TO splitting is left out near Γ, and the top of each band of modes may be too low. So may the highest frequency, and any gap between the bands may be too wide or not be real.", "The sums over the modes are given whether or not the crystal survives to each temperature, and leave out anharmonicity and thermal expansion.", "An instability between the calculated wavevectors could be missed, as could a weak one to a uniform strain.", "The Debye temperature is that of a Debye spectrum with the same mean frequency, and can lie far from the usual one, which rests on the sound waves.", "The dispersion's lines are in the reciprocal axes of the conventional cell, and run from Γ up to the wave that doubles the primitive cell. A point with * is interpolated, which is least sure for the lowest branches, and can make a real mode imaginary. On a superlattice under 10 Å across, a low mode with * can be off by half or more, as one was in our test of HfVGe. Without the LO–TO splitting, its longitudinal modes may be too low at ζ = 0, and any interpolated point is less sure.", "Wavevectors q are in the reciprocal axes of the conventional cell.", "The values leave out spin–orbit coupling.", "The remaining notes are on the crystal's structure and ground state.", "r²SCAN+rVV10 puts Cu's and Ag's filled d levels too high, so such a compound's gap is typically 0.6 to 1.1 eV too narrow, and can close."], "caution": "Some of these results are doubtful; see the notes after them.", "values": {"has_imaginary_modes": null, "highest_frequency_cm-1": 350, "optical_frequencies_at_gamma_cm-1": [9, 20, 28, 31, 34, 35, 40, 54, 60, 62, 70, 76, 98, 102, 104, 108, 127, 163, 166, 191, 192, 194, 208, 216, 216, 222, 228, 229, 231, 322, 327, 336, 350], "frequencies_at_zone_boundary_cm-1": {"q = (1/2, 0, 0)": [8, 8, 23, 23, 23, 23, 34, 34, 44, 44, 51, 51, 61, 61, 90, 90, 102, 102, 120, 120, 164, 164, 192, 192, 198, 198, 220, 220, 225, 225, 230, 230, 329, 329, 345, 345], "q = (1/2, 0, 1/2)": [16, 16, 23, 23, 23, 23, 29, 29, 39, 39, 47, 47, 80, 80, 82, 82, 113, 113, 115, 115, 161, 161, 191, 191, 202, 202, 214, 214, 220, 220, 236, 236, 335, 335, 335, 335], "q = (0, 0, 1/2)": [17, 17, 23, 23, 29, 29, 30, 30, 36, 36, 46, 46, 77, 77, 82, 82, 107, 107, 121, 121, 161, 161, 191, 191, 202, 202, 215, 215, 220, 220, 236, 236, 332, 332, 338, 338], "q = (0, 1/2, 1/2)": [26, 26, 29, 29, 39, 39, 48, 48, 53, 53, 63, 63, 91, 91, 94, 94, 107, 107, 112, 112, 170, 170, 172, 172, 226, 226, 230, 230, 250, 250, 251, 251, 326, 326, 332, 332], "q = (1/2, 1/2, 1/2)": [29, 29, 29, 29, 46, 46, 46, 46, 57, 57, 57, 57, 93, 93, 93, 93, 109, 109, 109, 109, 171, 171, 171, 171, 228, 228, 228, 228, 250, 250, 250, 250, 330, 330, 330, 330], "q = (1/2, 1/2, 0)": [31, 31, 31, 31, 38, 38, 38, 38, 58, 58, 58, 58, 91, 91, 91, 91, 112, 112, 112, 112, 171, 171, 171, 171, 226, 226, 226, 226, 252, 252, 252, 252, 330, 330, 330, 330], "q = (0, 1/2, 0)": [31, 31, 34, 34, 35, 35, 40, 40, 52, 52, 58, 58, 91, 91, 91, 91, 108, 108, 117, 117, 170, 170, 171, 171, 225, 225, 226, 226, 251, 251, 252, 252, 327, 327, 332, 332]}, "dispersion_cm-1": {"(ζ, 0, 0)": {"ζ = 0": [0, 0, 0, 9, 20, 28, 31, 35, 35, 40, 54, 60, 62, 70, 76, 98, 102, 104, 108, 127, 163, 166, 191, 192, 194, 208, 216, 216, 222, 228, 229, 231, 322, 327, 336, 350], "ζ = 1/4*": [5, 9, 12, 21, 23, 26, 32, 33, 35, 44, 53, 60, 60, 62, 83, 96, 100, 104, 113, 125, 163, 165, 191, 194, 194, 205, 217, 220, 222, 228, 229, 231, 325, 328, 339, 349], "ζ = 1/2": [8, 8, 23, 23, 23, 23, 34, 34, 44, 44, 51, 51, 61, 61, 90, 90, 102, 102, 120, 120, 164, 164, 192, 192, 198, 198, 220, 220, 225, 225, 230, 230, 329, 329, 345, 345]}, "(0, ζ, 0)": {"ζ = 0": [0, 0, 0, 9, 20, 28, 31, 35, 35, 40, 54, 60, 62, 70, 76, 98, 102, 104, 108, 127, 163, 166, 191, 192, 194, 208, 216, 216, 222, 228, 229, 231, 322, 327, 336, 350], "ζ = 1/4*": [19, 23, 32, 32, 34, 35, 40, 41, 44, 49, 61, 63, 65, 77, 89, 98, 101, 105, 108, 124, 167, 167, 182, 185, 218, 218, 222, 224, 228, 232, 242, 242, 323, 327, 333, 343], "ζ = 1/2": [31, 31, 34, 34, 35, 35, 40, 40, 52, 52, 58, 58, 91, 91, 91, 91, 108, 108, 117, 117, 170, 170, 171, 171, 225, 225, 226, 226, 251, 251, 252, 252, 327, 327, 332, 332]}, "(0, 0, ζ)": {"ζ = 0": [0, 0, 0, 9, 20, 28, 31, 35, 35, 40, 54, 60, 62, 70, 76, 98, 102, 104, 108, 127, 163, 166, 191, 192, 194, 208, 216, 216, 222, 228, 229, 231, 322, 327, 336, 350], "ζ = 1/4*": [13, 17, 19, 23, 26, 28, 29, 33, 33, 42, 46, 53, 57, 75, 82, 100, 103, 106, 110, 125, 161, 164, 189, 194, 196, 211, 211, 216, 218, 228, 230, 236, 326, 330, 335, 346], "ζ = 1/2": [17, 17, 23, 23, 29, 29, 30, 30, 36, 36, 46, 46, 77, 77, 82, 82, 107, 107, 121, 121, 161, 161, 191, 191, 202, 202, 215, 215, 220, 220, 236, 236, 332, 332, 338, 338]}}, "density_of_states": {"bin_width_cm-1": 20, "percent_of_modes": [1, 18, 11, 6, 8, 10, 1, 0, 8, 4, 5, 12, 5, 0, 0, 0, 10, 1]}, "mean_frequency_cm-1": 142, "mean_frequency_by_element_cm-1": {"Ag": 71, "Sb": 118, "S": 235}, "debye_temperature_of_the_mean_frequency_K": 272, "widest_gap_cm-1": 69, "branch_groups": [{"branches": 20, "range_cm-1": [0, 127], "kinetic_energy_percent": {"Ag": 56, "Sb": 37}}, {"branches": 12, "range_cm-1": [160, 253], "kinetic_energy_percent": {"S": 60, "Sb": 33}}, {"branches": 4, "range_cm-1": [322, 350], "kinetic_energy_percent": {"S": 84, "Sb": 16}}], "zero_point_energy_meV_per_atom": 26.3, "vibrational_free_energy_meV_per_atom": {"50 K": 24, "100 K": 16, "200 K": -12, "298 K": -51, "600 K": -215, "1000 K": -492}, "vibrational_entropy_J_per_K_mol_atoms": {"50 K": 10.0, "100 K": 19.9, "200 K": 33.8, "298 K": 43.0, "600 K": 59.9, "1000 K": 72.6}, "isochoric_heat_capacity_J_per_K_mol_atoms": {"50 K": 11.3, "100 K": 17.4, "200 K": 22.2, "298 K": 23.6, "600 K": 24.6, "1000 K": 24.8}, "isochoric_specific_heat_at_298_K_J_per_g_K": 0.271, "mean_on_site_force_constant_N_per_m": {"Ag": 49, "Sb": 144, "S": 118}, "rms_displacement_along_one_axis_at_298_K_Å": null, "rms_displacement_along_one_axis_at_0_K_Å": null, "rms_displacement_by_axis_at_298_K_Å": null}, "structure": {"cell": {"a": 12.358, "b": 4.201, "c": 6.147}, "sites": [["Ag", "4c", 0.1783, 0.25, 0.0322], ["Sb", "4c", 0.0155, 0.25, 0.3434], ["S", "4c", 0.3328, 0.25, 0.3035]], "relaxed_in": "r²SCAN+rVV10", "starting_structure": "a calculated one from the Alexandria database"}, "ground_state": {"method": "r²SCAN+rVV10", "program": "dft", "energy_above_hull_meV_per_atom": 72, "magnetic_order": "none"}, "notes_on_the_results": {"notes": ["With so small a gap the electrons are smeared by 0.15 eV, as a metal's are, which can put some of them across it.", "The mode of 8 cm⁻¹ at q = (1/2, 0, 0) is within the calculation's noise of zero, and so might be imaginary.", "The zone's boundary is listed only where a wave doubles the cell. The softest mode there has 52% of its kinetic energy on Ag, 35% on Sb and 13% on S, and moves the atoms mostly along b. Ag moves furthest.", "A mode at Γ or on the zone's boundary is too soft, beside the calculation's noise, to be sure of its frequency or that it's real, so the displacements are unsettled and may be far off, and the sums at 50 to 200 K are less sure than the rest."]}, "run_times": {"this_property": ["r²SCAN+rVV10 single point, 75 runs: from 15 s (12 atoms, 192 k-points) to 3.5 min (24 atoms, 256 k-points) on 16 vCPUs (AMD EPYC), summing to 1.8 h.", "phonopy, phonon spectrum and thermal properties from given force constants (12 atoms): 2 s on 4 vCPUs (AMD EPYC).", "phonopy, phonon density of states from given force constants (12 atoms): 2 s on 4 vCPUs (AMD EPYC).", "phonopy, phonon dispersion from given force constants (12 atoms): 2 s on 4 vCPUs (AMD EPYC).", "Together these used 29 vCPU-hours."]}}